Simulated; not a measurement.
{"series": "Crystals in I4/mmm with 2 Ru, 1 Y and 2 X in the primitive cell: Hall coefficients", "what_changes": "the element X, and at times its site or the structure's type", "about": "These values are gathered from the members' own records, and the series may have further members that aren't given here. A pair of members is compared in the methods that have both. The methods disagree on it if two put it in opposite orders, each by more than any stated margin, and it's otherwise too close to tell if one is within that margin. Signs are counted likewise. A percentage is null where the mean size is within the margin. Agreement between methods doesn't show that they're right.", "quantities": [{"quantity": "the mean weak-field Hall coefficient at 295 K, for equal mean free paths, in 1e-10 m³/C", "methods_and_checks": ["Plane-wave PAW DFT, on perfect crystals at zero pressure, some of which may really be disordered, or stable only at another pressure or temperature. The main method is r²SCAN. Every method takes the main one's 0 K lattice. The transport is semiclassical, and the scattering isn't calculated: all states are assumed to have equal paths. The mean is a third of the Hall tensor's trace, and is negative for electrons. Our Hall coefficients missed their lab check, which was fixed beforehand for equal paths. In 15 nonmagnetic compounds at room temperature, two of them silicides and none an aluminide, the main method's differed from the measured ones by a median 59%, with one sign wrong, and 5 of 14 elements' signs were wrong too. For equal times the compounds' differed by 57%, with no sign wrong. With the phonons' own scattering they differed by 39%, with no sign wrong, in the 14 that gave a value. Most of the measurements are of films or were read off figures, and three doubtful ones were left out. Other studies of three of our worst misses, which we looked for only afterwards, differ from those used by up to tenfold and lie nearer to ours, so these figures may overstate our errors up to twofold."], "members": [{"member": "YRu2Si2 (I4/mmm)", "r²SCAN": 1.72, "PBEsol": 1.39, "LAK": 1.67, "HSE06": 1.68, "r²SCAN with spin–orbit coupling": 1.73}, {"member": "YRu2P2 (I4/mmm)", "r²SCAN": 4.25, "PBEsol": 4.02, "LAK": 4.21, "HSE06": 3.06, "r²SCAN with spin–orbit coupling": 4.23}, {"member": "YRu2Ge2 (I4/mmm)", "r²SCAN": 1.98, "PBEsol": 1.64, "LAK": 1.81, "HSE06": 1.71, "r²SCAN with spin–orbit coupling": 2.0}], "agreement": {"margin": 0.05, "all methods": {"on_each_member's_sign": {"agree": 3, "disagree": 0}, "on_each_pair's_order": {"agree": 2, "disagree": 0, "too_close_to_tell": 1}}, "PBEsol against r²SCAN": {"on_each_member's_sign": {"agree": 3, "disagree": 0}, "on_each_pair's_order": {"agree": 3, "disagree": 0}, "mean_difference": -0.3, "mean_absolute_difference_as_percent_of_the_mean_size": 11.3, "mean_absolute_difference_in_changes_between_members_as_percent_of_their_mean_size": 4.3}, "LAK against r²SCAN": {"on_each_member's_sign": {"agree": 3, "disagree": 0}, "on_each_pair's_order": {"agree": 3, "disagree": 0}, "mean_difference": -0.0867, "mean_absolute_difference_as_percent_of_the_mean_size": 3.3, "mean_absolute_difference_in_changes_between_members_as_percent_of_their_mean_size": 5.1}, "HSE06 against r²SCAN": {"on_each_member's_sign": {"agree": 3, "disagree": 0}, "on_each_pair's_order": {"agree": 2, "disagree": 0, "too_close_to_tell": 1}, "mean_difference": -0.5, "mean_absolute_difference_as_percent_of_the_mean_size": 18.9, "mean_absolute_difference_in_changes_between_members_as_percent_of_their_mean_size": 45.5}, "r²SCAN with spin–orbit coupling against r²SCAN": {"on_each_member's_sign": {"agree": 3, "disagree": 0}, "on_each_pair's_order": {"agree": 3, "disagree": 0}, "mean_difference": 0.00333, "mean_absolute_difference_as_percent_of_the_mean_size": 0.6, "mean_absolute_difference_in_changes_between_members_as_percent_of_their_mean_size": 1.6}}}, {"quantity": "the mean weak-field Hall coefficient at 295 K, for equal relaxation times, in 1e-10 m³/C", "methods_and_checks": ["Plane-wave PAW DFT, on perfect crystals at zero pressure, some of which may really be disordered, or stable only at another pressure or temperature. The main method is r²SCAN. Every method takes the main one's 0 K lattice. The transport is semiclassical, and the scattering isn't calculated: all states are assumed to have equal times. The mean is a third of the Hall tensor's trace, and is negative for electrons. Our Hall coefficients missed their lab check, which was fixed beforehand for equal paths. In 15 nonmagnetic compounds at room temperature, two of them silicides and none an aluminide, the main method's differed from the measured ones by a median 59%, with one sign wrong, and 5 of 14 elements' signs were wrong too. For equal times the compounds' differed by 57%, with no sign wrong. With the phonons' own scattering they differed by 39%, with no sign wrong, in the 14 that gave a value. Most of the measurements are of films or were read off figures, and three doubtful ones were left out. Other studies of three of our worst misses, which we looked for only afterwards, differ from those used by up to tenfold and lie nearer to ours, so these figures may overstate our errors up to twofold."], "members": [{"member": "YRu2Si2 (I4/mmm)", "r²SCAN": 2.13, "PBEsol": 2.08, "LAK": 2.03, "HSE06": 1.79, "r²SCAN with spin–orbit coupling": 2.09}, {"member": "YRu2P2 (I4/mmm)", "r²SCAN": 4.41, "PBEsol": 4.18, "LAK": 4.44, "HSE06": 3.95, "r²SCAN with spin–orbit coupling": 4.29}, {"member": "YRu2Ge2 (I4/mmm)", "r²SCAN": 2.31, "PBEsol": 2.2, "LAK": 2.26, "HSE06": 1.81, "r²SCAN with spin–orbit coupling": 2.25}], "agreement": {"margin": 0.05, "all methods": {"on_each_member's_sign": {"agree": 3, "disagree": 0}, "on_each_pair's_order": {"agree": 2, "disagree": 0, "too_close_to_tell": 1}}, "PBEsol against r²SCAN": {"on_each_member's_sign": {"agree": 3, "disagree": 0}, "on_each_pair's_order": {"agree": 3, "disagree": 0}, "mean_difference": -0.13, "mean_absolute_difference_as_percent_of_the_mean_size": 4.4, "mean_absolute_difference_in_changes_between_members_as_percent_of_their_mean_size": 7.9}, "LAK against r²SCAN": {"on_each_member's_sign": {"agree": 3, "disagree": 0}, "on_each_pair's_order": {"agree": 3, "disagree": 0}, "mean_difference": -0.04, "mean_absolute_difference_as_percent_of_the_mean_size": 2.0, "mean_absolute_difference_in_changes_between_members_as_percent_of_their_mean_size": 5.7}, "HSE06 against r²SCAN": {"on_each_member's_sign": {"agree": 3, "disagree": 0}, "on_each_pair's_order": {"agree": 2, "disagree": 0, "too_close_to_tell": 1}, "mean_difference": -0.433, "mean_absolute_difference_as_percent_of_the_mean_size": 14.7, "mean_absolute_difference_in_changes_between_members_as_percent_of_their_mean_size": 7.0}, "r²SCAN with spin–orbit coupling against r²SCAN": {"on_each_member's_sign": {"agree": 3, "disagree": 0}, "on_each_pair's_order": {"agree": 3, "disagree": 0}, "mean_difference": -0.0733, "mean_absolute_difference_as_percent_of_the_mean_size": 2.5, "mean_absolute_difference_in_changes_between_members_as_percent_of_their_mean_size": 3.5}}}, {"quantity": "the transverse magnetoresistance at 295 K, in 10 T and for a path of 10 nm, in %", "methods_and_checks": ["Plane-wave PAW DFT, on perfect crystals at zero pressure, some of which may really be disordered, or stable only at another pressure or temperature. The main method is r²SCAN. Every method takes the main one's 0 K lattice. The transport is semiclassical, and the scattering isn't calculated: all states are assumed to have equal paths. It's a mean over three axes at right angles, and has no lab check."], "members": [{"member": "YRu2Si2 (I4/mmm)", "r²SCAN": 0.36, "PBEsol": 0.45, "LAK": 0.37, "HSE06": 0.34, "r²SCAN with spin–orbit coupling": 0.35}, {"member": "YRu2P2 (I4/mmm)", "r²SCAN": 0.8, "PBEsol": 0.93, "LAK": 0.74, "HSE06": 0.44, "r²SCAN with spin–orbit coupling": 0.73}, {"member": "YRu2Ge2 (I4/mmm)", "r²SCAN": 0.38, "PBEsol": 0.69, "LAK": 0.4, "HSE06": 0.35, "r²SCAN with spin–orbit coupling": 0.36}], "agreement": {"margin": 0.01, "all methods": {"on_each_member's_sign": {"agree": 3, "disagree": 0}, "on_each_pair's_order": {"agree": 2, "disagree": 0, "too_close_to_tell": 1}}, "PBEsol against r²SCAN": {"on_each_member's_sign": {"agree": 3, "disagree": 0}, "on_each_pair's_order": {"agree": 3, "disagree": 0}, "mean_difference": 0.177, "mean_absolute_difference_as_percent_of_the_mean_size": 34.4, "mean_absolute_difference_in_changes_between_members_as_percent_of_their_mean_size": 50.0}, "LAK against r²SCAN": {"on_each_member's_sign": {"agree": 3, "disagree": 0}, "on_each_pair's_order": {"agree": 3, "disagree": 0}, "mean_difference": -0.01, "mean_absolute_difference_as_percent_of_the_mean_size": 5.8, "mean_absolute_difference_in_changes_between_members_as_percent_of_their_mean_size": 18.2}, "HSE06 against r²SCAN": {"on_each_member's_sign": {"agree": 3, "disagree": 0}, "on_each_pair's_order": {"agree": 2, "disagree": 0, "too_close_to_tell": 1}, "mean_difference": -0.137, "mean_absolute_difference_as_percent_of_the_mean_size": 26.6, "mean_absolute_difference_in_changes_between_members_as_percent_of_their_mean_size": 77.3}, "r²SCAN with spin–orbit coupling against r²SCAN": {"on_each_member's_sign": {"agree": 3, "disagree": 0}, "on_each_pair's_order": {"agree": 2, "disagree": 0, "too_close_to_tell": 1}, "mean_difference": -0.0333, "mean_absolute_difference_as_percent_of_the_mean_size": 6.5, "mean_absolute_difference_in_changes_between_members_as_percent_of_their_mean_size": 13.6}}}]}